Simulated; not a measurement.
{"formula": "CaB3O4(OH)3·H2O", "space_group": "P2_1", "property": "relaxed structure and formation energy", "method": {"name": "r²SCAN", "program": "dft", "known_error": "On oxides and halides in our tests, it missed measured formation enthalpies by 0.07 eV per atom and volumes by 1% on average. Its competing phases and elements may have used any of our builds. Put on one zero, their energies agreed within 0.13 meV per atom in nine of ten, but about one magnetic run in fifty ended in another state."}, "notes": ["The hull is built from a list of measured and predicted phases of these elements, in the same method. Most of those were relaxed by a learned potential and then loosely by DFT, which in a few left the potential's cell as it was.", "The formation energy leaves out zero-point energy, which matters with so much hydrogen.", "A label such as Ca1 counts that element's sites, in the structure's order.", "The formation energy is relative to fcc Ca, H₂ molecules, α-rhombohedral B and O₂ molecules.", "The gap in r²SCAN is typically 20 to 30% too narrow, by our tests."], "caution": "Some of these results are doubtful; see the notes after them.", "structure": {"cell": {"a": 6.063, "b": 11.203, "c": 8.726, "beta": 110.3}, "sites": [["Ca", "2a", 0.2389, -0.0004, 0.3852], ["Ca", "2a", 0.2359, 0.0806, 0.8842], ["H", "2a", 0.1782, 0.6833, 0.0615], ["H", "2a", 0.1549, 0.3652, 0.6372], ["H", "2a", 0.2016, 0.2645, 0.3279], ["H", "2a", 0.1945, 0.8147, 0.8208], ["H", "2a", 0.2663, 0.7565, 0.3174], ["H", "2a", 0.3637, 0.2061, 0.1687], ["H", "2a", 0.3627, 0.869, 0.6682], ["H", "2a", 0.4691, 0.2844, 0.7806], ["H", "2a", 0.4772, 0.8095, 0.0396], ["H", "2a", 0.472, 0.2634, 0.5512], ["B", "2a", 0.0009, 0.7353, 0.5279], ["B", "2a", -0.0018, 0.3382, 0.029], ["B", "2a", 0.1828, 0.5704, 0.4184], ["B", "2a", 0.185, 0.4962, 0.9149], ["B", "2a", 0.3365, 0.6162, 0.712], ["B", "2a", 0.3361, 0.4565, 0.2113], ["O", "2a", 0.0134, 0.1369, 0.5907], ["O", "2a", 0.0127, 0.9323, 0.0937], ["O", "2a", 0.0277, 0.7193, 0.0464], ["O", "2a", 0.01, 0.3527, 0.5473], ["O", "2a", 0.2059, 0.2133, 0.4209], ["O", "2a", 0.1826, 0.5311, 0.2708], ["O", "2a", 0.183, 0.5397, 0.7687], ["O", "2a", 0.1988, 0.8657, 0.9138], ["O", "2a", 0.227, 0.3409, 0.162], ["O", "2a", 0.224, 0.7317, 0.6636], ["O", "2a", 0.3573, 0.5186, 0.0623], ["O", "2a", 0.3616, 0.5562, 0.5635], ["O", "2a", 0.4052, 0.806, 0.3594], ["O", "2a", 0.4008, 0.2729, 0.8666], ["O", "2a", 0.4286, 0.9492, 0.6683], ["O", "2a", 0.4285, 0.1255, 0.1677]], "relaxed_in": "r²SCAN", "before_relaxation": {"source": "a measured one from the Crystallography Open Database", "space_group": "P2_1", "cell": {"a": 6.102, "b": 11.264, "c": 8.743, "beta": 110.12}, "sites": [["Ca", "2a", 0.232, 0, 0.3929], ["Ca", "2a", 0.2434, 0.0768, 0.8781], ["H", "2a", 0.1574, 0.7109, 0.1322], ["H", "2a", 0.1823, 0.3815, 0.5645], ["H", "2a", 0.1922, 0.268, 0.3331], ["H", "2a", 0.1989, 0.8167, 0.8224], ["H", "2a", 0.2232, 0.7649, 0.3293], ["H", "2a", 0.3635, 0.2, 0.1606], ["H", "2a", 0.3796, 0.8698, 0.6847], ["H", "2a", 0.4312, 0.2826, 0.76], ["H", "2a", 0.4534, 0.8021, 0.0436], ["H", "2a", 0.4934, 0.2666, 0.5476], ["B", "2a", 0.0094, 0.7274, 0.5296], ["B", "2a", 0.0117, 0.3293, 0.0285], ["B", "2a", 0.196, 0.5714, 0.4179], ["B", "2a", 0.197, 0.4971, 0.9124], ["B", "2a", 0.336, 0.6094, 0.7062], ["B", "2a", 0.3386, 0.4517, 0.2132], ["O", "2a", 0.0054, 0.1405, 0.597], ["O", "2a", 0.0063, 0.9383, 0.0883], ["O", "2a", 0.0075, 0.717, 0.0442], ["O", "2a", 0.0162, 0.3492, 0.5481], ["O", "2a", 0.1696, 0.2088, 0.4104], ["O", "2a", 0.1835, 0.5341, 0.2698], ["O", "2a", 0.1861, 0.5388, 0.769], ["O", "2a", 0.1984, 0.8634, 0.9238], ["O", "2a", 0.2296, 0.3369, 0.1591], ["O", "2a", 0.232, 0.7297, 0.6682], ["O", "2a", 0.3554, 0.5197, 0.0654], ["O", "2a", 0.3619, 0.5587, 0.5574], ["O", "2a", 0.3974, 0.8, 0.3599], ["O", "2a", 0.4155, 0.2622, 0.8698], ["O", "2a", 0.4219, 0.9549, 0.6705], ["O", "2a", 0.4309, 0.131, 0.1705]]}}, "values": {"formation_energy_eV_per_atom": -2.069, "energy_above_hull_meV_per_atom": 1, "cohesive_energy_eV_per_atom": 5.31, "band_gap_eV": 6.34, "gap_is_direct": false, "least_direct_gap_eV": 6.37, "density_g_per_cm3": 2.46, "volume_Å3_per_atom": 8.17, "magnetic_order": "none", "dimensions_of_bonding": 3, "is_polar": true, "nearest_neighbours_Å": {"H–O": 0.96, "B–O": 1.36, "Ca–O": 2.39}, "neighbours": {"Ca1 and Ca2": "9 O (7 at 2.39 to 2.55 and 2 at 2.90 to 3.11 Å)", "H1 and H2": "1 O at 0.96 Å, facing 1 O at 2.14 to 2.24 Å (O–H···O 115 to 145°)", "H3, H4, H6, H7, H8 and H10": "1 O at 0.98 to 0.99 Å, facing 1 O at 1.67 to 1.75 Å (O–H···O 163 to 178°)", "H5": "1 O at 0.97 Å, facing 1 O at 2.34 Å (O–H···O 129°)", "H9": "1 O at 0.98 Å, facing 1 O at 1.78 Å (O–H···O 160°)", "B1, B2, B5 and B6": "4 O at 1.45 to 1.52 Å", "B3 and B4": "3 O at 1.36 to 1.38 Å", "O1 and O2": "2 B at 1.38 to 1.49 Å (121° apart) and 2 Ca (1 at 2.53 to 2.55 and 1 at 3.02 to 3.11 Å)", "O3, O4, O5 and O8": "1 H at 0.96 to 0.99 Å, 1 B at 1.46 to 1.49 Å and 1 Ca at 2.43 to 2.45 Å", "O6, O7, O11 and O12": "2 B at 1.36 to 1.52 Å (117 to 136° apart) and 1 Ca at 2.39 to 2.49 Å", "O9 and O10": "2 B at 1.45 to 1.47 Å (117 to 118° apart)", "O13 and O14": "2 H at 0.97 to 0.99 Å (101 to 110° apart) and 1 Ca at 2.40 to 2.44 Å", "O15 and O16": "1 H at 0.98 to 0.99 Å, 1 B at 1.45 Å and 2 Ca (1 at 2.39 to 2.40 and 1 at 2.90 to 2.93 Å)"}, "shortest_distances_of_other_pairs_Å": {"Ca–B": 2.96}, "lowest_mixture_of_other_formulas": [{"formula": "CaB3O3(OH)5·H2O", "space_group": "P-1", "share_of_atoms": 0.588, "formation_energy_eV_per_atom": -1.917, "structure_is_from": "the Materials Project"}, {"formula": "CaB3O4(OH)3", "space_group": "P2_1/c", "share_of_atoms": 0.412, "formation_energy_eV_per_atom": -2.289, "structure_is_from": "the Materials Project"}], "energy_above_that_mixture_meV_per_atom": 1}, "measured": ["The calculation began from the structure of COD 1541690 (Canadian Journal of Physics 44, 3083, 1966).", "Measured on Ca2B6O11(H2O)5 (colemanite, phase I, P21/c): density 2.42 g/cm³ (298 K).", "Measured on CaB3O4(OH)3(H2O) (colemanite, P21/c): density 2.4194 g/cm³ (298 K, X-ray diffraction).", "Measured on Ca2B6O11(H2O)5 (colemanite, monoclinic, P21/c): density 2.42 g/cm³.", "Measured: volume 8.30 Å³/atom (diffraction)."], "notes_on_the_results": {"notes": ["DFT reaches this structure both by itself and after a learned potential has taken the relaxation's first steps. No distortion of lower symmetry was looked for, except any that an order of spins or orbitals brings, so the crystal may be unstable against one.", "Through its 9 O, each Ca shares edges with 2 Ca and 3 B, and corners with 6 B. Through their 4 O, B1 and B2 each share an edge with 1 Ca, and corners with 2 Ca and 2 B (B–O–B 117 to 121°). Through their 3 O, B3 and B4 each share an edge with 1 Ca, and corners with 2 Ca and 3 B (B–O–B 117 to 136°). Through their 4 O, B5 and B6 each share an edge with 1 Ca, and corners with 2 Ca and 3 B (B–O–B 117 to 136°).", "Another structure of this formula, one from the Materials Project in space group P2_1/c, lies 2 meV per atom above the crystal, which counts as a tie, and has nearly the same volume.", "The relaxed crystal is itself among the listed phases, one from the Materials Project, and the Materials Project or the COD lists a sample in its space group.", "No moments survive from a start with parallel spins.", "The band gap is indirect, from a point near k = (0.38, 0.05, 0.17) to Γ. The least direct gap lies at Γ. Here k is in the reciprocal axes of the conventional cell."]}, "run_times": {"relaxation_and_ground_state": ["The learned potential PET-MAD, first guess at the structure, which DFT may not use (68 atoms): 47 s on 4 vCPUs (Intel Xeon).", "r²SCAN single point, 3 runs (68 atoms): from 27 s (20 k-points, spin-polarised) to 43 s (90 k-points) on 16 vCPUs (Intel Xeon), summing to 1.7 min.", "r²SCAN relaxation, 2 runs (68 atoms): 37 s (12 k-points, 10 steps) and 46 s (20 k-points, 8 steps) on 16 vCPUs (Intel Xeon).", "r²SCAN single point with band energies, 3 runs (68 atoms, 20 k-points): from 36 s (bands at 17 k-points) to 1.7 min (bands at 75 k-points) on 16 vCPUs (Intel Xeon), summing to 3.0 min.", "Together these used 1.7 vCPU-hours."]}}